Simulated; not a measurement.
{"formula": "Sr2PtHfO6", "space_group": "P2_1/c", "property": "relaxed structure and formation energy", "method": {"name": "r²SCAN", "program": "our DFT code", "known_error": "On oxides and halides in our tests, it missed measured formation enthalpies by 0.07 eV per atom and volumes by 1% on average. Its competing phases and elements may have used any of our builds. Put on one zero, their energies agreed within 0.13 meV per atom in nine of ten, but about one magnetic run in fifty ended in another state."}, "notes": ["A learned potential took the relaxation's first steps, and DFT finished it. No distortion of lower symmetry was looked for, except any that an order of spins or orbitals brings, so the crystal may be unstable against one.", "The values with spin–orbit coupling rest on a further run, with no atom moved. All the others leave it out. In our tests on six compounds, our DFT code and VASP differed by 0.01 eV per atom on average in the coupling's effect on the formation energy.", "The hull is built from a list of measured and predicted phases of these elements, in the same method. Most of those were relaxed by a learned potential and then loosely by DFT, which in a few left the potential's cell as it was.", "In our tests the cohesive energies of 22 transition metals missed by 0.4 eV per atom on average, and a compound carries its elements' errors in proportion.", "A label such as O1 counts that element's sites, in the structure's order.", "The formation energy is relative to fcc Sr (ferromagnetic in r²SCAN, unlike the real metal; the moments lower that metal by about 8 meV per Sr atom), fcc Pt, hcp Hf and O₂ molecules.", "Our list of phases has no other structure of this formula, so none was compared.", "In our tests on compounds of Rh, Ir, Pd, Pt or Au with oxygen or a halogen, the gap in r²SCAN was typically 30 to 50% narrower than HSE06's, which may itself be too wide."], "values": {"formation_energy_eV_per_atom": -2.704, "energy_above_hull_meV_per_atom": 0, "cohesive_energy_eV_per_atom": 5.97, "band_gap_eV": 2.21, "gap_is_direct": true, "least_direct_gap_eV": 2.21, "density_g_per_cm3": 8.27, "volume_Å3_per_atom": 12.95, "magnetic_order": "none", "formation_energy_with_spin_orbit_eV_per_atom": -2.715, "band_gap_with_spin_orbit_eV": 2.11, "least_direct_gap_with_spin_orbit_eV": 2.15, "dimensions_of_bonding": 3, "is_polar": false, "nearest_neighbours_Å": {"Pt–O": 2.01, "Hf–O": 2.06, "Sr–O": 2.55}, "neighbours": {"Sr": "12 O at 2.55 to 3.23 Å [distorted SrO₁₂ cuboctahedron]", "Pt": "6 O at 2.01 Å [PtO₆ octahedron]", "Hf": "6 O at 2.06 Å [HfO₆ octahedron]", "O1": "1 Pt at 2.01 Å, 1 Hf at 2.06 Å (Pt–O–Hf 162°) and 3 Sr (1 at 2.57, 1 at 2.77 and 1 at 2.83 Å)", "O2": "1 Pt at 2.01 Å, 1 Hf at 2.06 Å (Pt–O–Hf 162°) and 3 Sr (1 at 2.57, 1 at 2.76 and 1 at 2.85 Å)", "O3": "1 Pt at 2.01 Å, 1 Hf at 2.06 Å (Pt–O–Hf 161°) and 4 Sr at 2.55 to 3.16 Å"}, "shortest_distances_of_other_pairs_Å": {"Sr–Pt": 3.38, "Sr–Hf": 3.39, "Sr–Sr": 3.99}, "lowest_mixture_of_other_formulas": [{"formula": "SrHfO3", "space_group": "Pnma", "share_of_atoms": 0.5, "formation_energy_eV_per_atom": -3.652, "structure_is_from": "the Materials Project"}, {"formula": "SrPtO3", "space_group": "Cmcm", "share_of_atoms": 0.5, "formation_energy_eV_per_atom": -1.721, "structure_is_by_analogy": true}], "energy_above_that_mixture_meV_per_atom": -17}, "structure": {"cell": {"a": 5.694, "b": 5.668, "c": 9.832, "beta": 125.3}, "sites": [["Sr", "4e", 0.2453, 0.0197, 0.749], ["Pt", "2a", 0, 0, 0], ["Hf", "2d", 0.5, 0, 0.5], ["O", "4e", 0.1914, 0.2265, 0.4705], ["O", "4e", 0.2428, 0.7209, 0.4697], ["O", "4e", 0.3043, 0.007, 0.2471]], "relaxed_in": "r²SCAN", "before_relaxation": {"source": "a guess, made by putting other elements into another crystal's structure, and relaxing or resizing it with learned potentials", "space_group": "P2_1/c", "cell": {"a": 5.698, "b": 5.668, "c": 9.835, "beta": 125.32}, "sites": [["Sr", "4e", 0.2456, 0.0181, 0.7493], ["Pt", "2a", 0, 0, 0], ["Hf", "2d", 0.5, 0, 0.5], ["O", "4e", 0.1911, 0.2272, 0.4693], ["O", "4e", 0.2422, 0.7215, 0.4693], ["O", "4e", 0.3056, 0.0069, 0.2472]]}}, "notes_on_the_results": {"notes": ["Through its 12 O, Sr shares faces with 6 Sr, 4 Pt and 4 Hf, and corners with 12 Sr. Through its 6 O, Pt shares faces with 8 Sr, and corners with 6 Hf. Through its 6 O, Hf shares faces with 8 Sr, and corners with 6 Pt.", "The relaxed crystal is itself among the listed phases, one built by analogy with a form of Sr₂FePtO₆.", "No moments survive from a start with parallel spins.", "The band gap is direct, at Γ. The valence bands are as high at the zone-boundary point k = (0.5, 0.5, −0.5), to within 0.01 eV. Here k is in the reciprocal axes of the conventional cell."]}, "run_times": {"relaxation_and_ground_state": ["The learned potential PET-MAD, first guess at the structure, which DFT may not use (20 atoms): 12 s on 4 vCPUs (AMD EPYC).", "Our DFT code, r²SCAN single point, 2 runs (20 atoms): 12 s (24 k-points) and 20 s (36 k-points, spin-polarised) on 4 vCPUs (AMD EPYC).", "Our DFT code, r²SCAN single point (20 atoms, 150 k-points): 12 s on 16 vCPUs (AMD EPYC).", "Our DFT code, r²SCAN relaxation (20 atoms, 36 k-points, 4 steps): 10 s on 16 vCPUs (AMD EPYC).", "Our DFT code, r²SCAN single point with band energies, 2 runs (20 atoms, 36 k-points): 11 s (bands at 58 k-points) and 16 s (bands at 96 k-points) on 16 vCPUs (AMD EPYC).", "Our DFT code, r²SCAN+SOC single point with band energies (20 atoms, 24 k-points, bands at 12 k-points): 19 s on 16 vCPUs (AMD EPYC).", "Together these used 21 vCPU-minutes."]}}